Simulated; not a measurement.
{"formula": "Ba4Au3Ge20", "space_group": "Pm-3n", "property": "relaxed structure and ground state", "method": {"name": "r²SCAN+rVV10", "program": "dft", "spin_orbit_shift_from": {"band gap": "r²SCAN+rVV10+SOC", "formation energy": "r²SCAN+rVV10+SOC"}, "in_general": "The crystal is relaxed with density functional theory in a plane-wave PAW code, using r²SCAN+rVV10, with spin. That is r²SCAN, a meta-GGA functional, with the nonlocal rVV10 term for dispersion forces. DFT starts from a learned potential's guess (PET-MAD or PET-OMat) where that lies near the starting structure, and from the starting structure too where the guess goes far. A few collinear magnetic orders are tried wherever a moment survives, and the relaxation keeps the starting symmetry unless such an order lowers it. All this is at 0 K, for perfectly ordered crystals, without zero-point energy, spin–orbit coupling or a Hubbard U."}, "values": {"volume_Å3_per_atom": 23.26, "density_g_per_cm3": 6.86, "formation_energy_eV_per_atom": -0.377, "cohesive_energy_eV_per_atom": 4.14, "band_gap_eV": 0.0, "formation_energy_with_spin_orbit_eV_per_atom": -0.384, "band_gap_with_spin_orbit_eV": 0.0, "magnetic_order": "none"}, "structure": {"cell": {"a": 10.789}, "sites": [["Ba", "2a", 0, 0, 0], ["Ba", "6c", 0.25, 0, 0.5], ["Au", "6d", 0.25, 0.5, 0], ["Ge", "16i", 0.1833, 0.1833, 0.1833], ["Ge", "24k", 0, 0.1169, 0.3086]], "relaxed_in": "r²SCAN+rVV10", "starting_structure": "a calculated one from the Materials Project", "before_relaxation": {"space_group": "Pm-3n", "cell": {"a": 11.004}, "sites": [["Ba", "2a", 0, 0, 0], ["Ba", "6c", 0.25, 0, 0.5], ["Au", "6d", 0.25, 0.5, 0], ["Ge", "16i", 0.1831, 0.1831, 0.1831], ["Ge", "24k", 0, 0.1167, 0.3086]]}}, "notes_on_the_results": {"notes": ["Relaxed Ba₄Au₃Ge₂₀: space group Pm-3n, 54 atoms in the primitive cell, 23.26 Å³ per atom, 6.86 g/cm³", "Neighbours: Ba1 has 20 Ge (8 at 3.43 and 12 at 3.56 Å). Ba2 has 20 Ge (8 at 3.62, 8 at 4.01 and 4 at 4.18 Å) and 4 Au at 3.81 Å. Au has 4 Ge at 2.52 Å and 4 Ba at 3.81 Å. Ge1 has 4 Ge (1 at 2.49 and 3 at 2.50 Å), 4 Ba (1 at 3.43 and 3 at 4.01 Å) and 3 Au at 4.01 Å [9 more Ge at 3.95 to 4.04 Å]. Ge2 has 3 Ge (2 at 2.50 and 1 at 2.52 Å), 1 Au at 2.52 Å and 4 Ba (1 at 3.56, 2 at 3.62 and 1 at 4.18 Å) [11 more Ge at 4.03 to 4.13 Å].", "Formation energy: −0.377 eV per atom, from bcc Ba (space group Im-3m), fcc Au (space group Fm-3m) and Ge (space group Fd-3m).", "Magnetism: no moments survive from a start with parallel spins.", "Band gap (r²SCAN+rVV10): none, so it is a metal. Its Fermi level lies about 0.1 eV below a gap of about 0.4 eV, with 2 holes between them for every 54 atoms. The density of states at the Fermi level, averaged over about 0.1 eV, is 0.28 per eV per atom.", "In r²SCAN+rVV10 it is a metal with spin–orbit coupling and without it. The coupling hardly changes the density of states at the Fermi level.", "In r²SCAN+rVV10 the coupling lowers the formation energy by 0.007 eV per atom, to −0.384."]}, "run_times": {"this_calculation": ["The learned potential PET-MAD, first guess at the structure, which DFT may not use (54 atoms): 13 s on 4 vCPUs (AMD EPYC).", "r²SCAN+rVV10 single point, 4 runs (54 atoms): from 22 s (32 k-points, light settings) to 37 s (5×5×5 k-mesh) on 16 vCPUs, summing to 1.9 min.", "r²SCAN+rVV10 relaxation (54 atoms, 32 k-points, 4 steps): 36 s on 16 vCPUs (Intel Xeon).", "r²SCAN+rVV10 single point with band energies (54 atoms, 54 k-points, bands at 19 k-points): 46 s on 16 vCPUs (Intel Xeon).", "r²SCAN+rVV10 single point with density of states (54 atoms, 3×3×3 k-mesh, 6×6×6 k-mesh for the density of states): 36 s on 16 vCPUs (Intel Xeon).", "r²SCAN+rVV10+SOC single point with density of states (54 atoms, 3×3×3 k-mesh, 6×6×6 k-mesh for the density of states): 2.7 min on 16 vCPUs (Intel Xeon).", "Together these used 1.8 vCPU-hours."]}}